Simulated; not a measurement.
{"film": "amorphous In–Ga–Zn oxide (In:Ga:Zn = 1:3:2)", "defect": "one added H", "series": "Added H atoms in amorphous In–Ga–Zn oxide (In:Ga:Zn = 1:3:2), from site to site", "method": "Plane-wave PAW DFT in our DFT code, at the one k-point (¼, ¼, ¼) and at the film's own fixed lattice. r²SCAN found the structures, with the middle of a smooth cutoff at 330 eV in the searches and then at 540 eV. HSE06, DD-PBE0 and HISS are single points at those structures, at 510 eV. DD-PBE0 has 1/ε∞ = 0.294 of exact exchange, by the film's calculated ε∞, and HISS is a double range-separated hybrid. An even number of electrons was relaxed without spin, and then tested for a lower magnetic state in r²SCAN, but in the hybrids only at saddles with a narrow gap. \"HSE06, relaxed\" is no single point, but has each structure converged again in HSE06. At each charge DFT relaxed starting structures about the site, and for a full shell that stayed there a learned potential proposed more. The lowest form at the site was taken, which needn't be the lowest in the cell. Where hops were searched, it then settled, step by step, into any lower minimum that it reaches with its electrons kept, either over less than 0.2 eV or, if that minimum is no hop away, by a way no higher than its lowest hop. Values are for the settled form unless they say otherwise. H was searched throughout one sphere, of radius 3.5 Å about an O, so its forms lie at different places. At +1 it's a hydroxyl. At −1 it was searched as H⁻ on metal, and separately as a hydroxyl beside two electrons that metals trap within 4.2 Å of the H, and a level takes the lower of those in each method unless it says otherwise. That second search mostly began by drawing two metals together as the O between them made way. It had no learned potential, hops or settling, so how fast its form arises is unknown, and charge 0 wasn't started from it. A formation energy has the Fermi level at the conduction edge, counts O from ½O₂ and H from ½H₂ at rest, and has Kumagai and Oba's correction for a charge's images. A level (q/q′) is the Fermi level at which those charges tie. Levels are counted from the same method's conduction edge in the perfect cell, with its atoms at rest, so a negative one is in the gap and a positive one in the band. That edge is at Γ, from a 2×2×2 mesh. Electrons that spread over more than a quarter of the atoms are the band's, and give no value. Atoms' shares and charges, lengths and harmonic wavenumbers are r²SCAN's. A free energy adds the ideal gas and three modes for each atom that comes or goes, and no other change in the film's vibrations or edges. To see whether the glass itself had relaxed, each full shell's form was undone, with any missing O put back in the best of up to 25 holes. A form one hop away wasn't, and may include such a gain. It's the end of one of the lowest few hops, and others may end lower. In, Ga and Zn count as bonded to O within 2.65, 2.35 and 2.5 Å, and to H within 2.45, 2.2 and 2.25. A bond to O is broken or made if it passes that by 0.15 Å on both sides. Coordinates are in Å from the O, the vacant site, the H or the middle of two H.", "film's_making": "The film is modelled by 8 cubic, periodic and stoichiometric cells of 168 atoms, with no surface and no hydrogen of their own. A learned potential cooled each from a melt, at 10 K/ps from 1,900 to 700 K, at no pressure. r²SCAN relaxed the cells to zero pressure, though a cube keeps a shear stress of about 1 GPa, and aged them: it put a vacancy (neutral, and +2) or a proton at each O, or a hydride beside each metal atom, relaxed, undid that and relaxed again, and kept any form that was over 0.04 eV lower with no O–O or metal–metal bond. A wider search can still find lower ones. A sputtered or ALD film isn't made so, and its structure may differ.", "known_errors": "At 34 sites r²SCAN's search was repeated with twice the effort and another seed. Of their 60 forms, 49 kept their energy within 0.05 eV. Seven came out lower, by up to 0.4 eV (about 30% of r²SCAN's gap), and four higher, by up to 0.75. Forms in five compositions were relaxed again in cells eight times as large, in r²SCAN at the lower cutoff and with no new search. Some bare vacancies then gave their electrons to the band, and fell by 0.4 to 1.5 eV (30% of r²SCAN's gap or more), so the small cell can hold forms that a film wouldn't. They were all three neutral ones whose filled level lay within 0.3 eV of the conduction edge, three of 13 from there to 0.7, and seven of nine at +1 within 0.6, but none of 13 deeper forms. With electrons kept at the defect, 39 levels moved by 0.05 eV (root mean square; 4% of that gap), and 81 formation energies by 0.06, but 20 others, in which more than five atoms move over 0.5 Å, by 0.18 (15%). At the same structures, 16 r²SCAN levels differed in VASP by 0.04 eV, and 40 formation energies by 0.07 (root mean squares; 3 and 5% of the gap). From each method's conduction edge, 29 levels lay on average 0.57 eV higher in r²SCAN than in the RPA with G₀W₀'s edge, and 0.40 higher in HSE06 (19 and 14% of G₀W₀'s gap). DD-PBE0's and HISS's differed from the RPA's by 2 and 5% of it (root mean squares), though their gaps are 17% wider. Those tests were made before the hydroxyl was searched at −1. With about twice the starts its energy stayed within 0.05 eV at 17 of 24 sites, fell at six, by up to 0.3 eV (about 25% of r²SCAN's gap), and rose at one, by 0.4. A site then also starts from the whole cell's other minima, which lowered about one in eight, by a median of 0.3 eV and up to 1.2. Others may be missed by as much. In cells eight times as large, 20 forms with two electrons trapped beside one H were relaxed again too. Five of the nine whose filled level lay over r²SCAN's conduction edge or within 0.3 eV of it gave them to the band, but none of 11 deeper ones. With their electrons kept, their levels moved by 0.05 eV (root mean square; 3% of r²SCAN's gap). With the hydroxyl, 13 r²SCAN levels differed in VASP by 0.02 eV (2% of the gap), and 11 lay on average 0.57 eV over the RPA's, HSE06's 0.36 over, DD-PBE0's 0.04 under and HISS's 0.06 over (19, 12, 1 and 2% of G₀W₀'s gap). The correction for images puts its whole charge at the H, which by a model of two point charges lowers its level by about 0.02 eV.", "lab_check": "We found no measured thermodynamic level or formation energy of this defect in an amorphous film, so those and their trends with composition are unchecked. r²SCAN and HSE06 make H a shallow donor in crystalline ZnO, In₂O₃ and β-Ga₂O₃, as H or muonium is observed to be, while DD-PBE0 and HISS put its (+1/−1) level 0.3 eV under β-Ga₂O₃'s conduction edge. In dense amorphous InGaZnO₄ each method makes the lowest H⁺ stabler than the lowest H⁻ up to the conduction edge, in all eight cells, and in HSE06 no neutral atom was stable at any of 58 sites, as measured carriers and muons imply. A hydroxyl beside two trapped electrons, which was searched after that check, is stabler than the cell's lowest H⁺ at the edge in one of them in DD-PBE0 and HISS, and in none in r²SCAN or HSE06. With no bar set, H⁻'s filled level there (at the 50 or so sites where it stood out from the valence band) was on average 27% shallower in HSE06 than a measured state that grows with H but may be OH's, and 3 to 6% deeper in HISS and DD-PBE0. Five of hydrogen's harmonic wavenumbers in crystalline ZnO and In₂O₃ were 5.3% from measured ones in r²SCAN (root mean square, with the stretches' anharmonicity taken out), which just misses our bar of 5%. HSE06's gap of amorphous InGaZnO₄ is 21% under measured ones, and DD-PBE0's and HISS's are 8 to 9% over.", "cell": {"atoms": "In12 Ga36 Zn24 O96", "side_Å": 12.89, "film's_density_g/cm³": 5.48}, "site": "cell 5, site 98, an O that was chosen at random, apart from its cell's others", "cell's_gap_eV": {"r²SCAN": 1.63, "HSE06": 2.81, "DD-PBE0": 3.96, "HISS": 3.77, "HSE06, relaxed": 2.85}, "calculated_static_permittivity_in_the_correction": 11.3, "charges": [{"charge": "+1", "starting_structures": "56, of which 9 went to another place or bonding", "hydrogen_is": "a hydroxyl", "hydrogen": [{"nearest_O_Å": 0.974, "next_O_Å": 2.01, "between_those_O_Å": 2.95, "nearest_O's_metals": "Zn at 2.07 Å (4 O), In at 2.12 Å (5 O)", "Bader_charge_e": 0.58}], "from_the_chosen_site_Å": 2.18, "film's_change": {"furthest_move": "Ga by 0.78 Å", "move_over_0.5_Å": "1 Ga and 1 O", "bonds_broken": "1 Ga–O", "bonds_made": "1 Ga–O"}, "atoms_within_3.5_Å_xyz": "H 0.00 0.00 0.00; O 0.40 0.59 0.67; O -1.17 -1.37 -0.89; Zn 1.47 -0.78 1.79; O -0.82 0.97 -2.10; O 1.88 -0.55 -1.50; Zn -1.06 -2.12 0.94; In -1.21 1.18 1.92; Ga -2.38 0.09 -1.10; In 0.16 -0.93 -2.55; Ga 2.61 0.84 -0.63; Zn -0.04 2.54 -1.22; O 0.80 -2.46 1.17; O -2.57 1.21 0.35; O -1.60 -0.92 2.50; O 3.00 0.23 1.11; O 1.92 2.39 -1.25", "H's_wavenumbers_cm⁻¹": [3552, 950, 836], "formation_energy_eV": {"r²SCAN": -0.67, "HSE06": -0.38, "DD-PBE0": 0.12, "HISS": 0.1, "HSE06, relaxed": -0.35}, "of_which_the_images'_correction_in_r²SCAN_eV": 0.13, "to_add_for_a_free_energy_eV": {"for its H, against 0.05 bar of H₂": {"100 °C": 0.45}}}, {"charge": "0", "searched_without": "any start from the hydroxyl beside trapped electrons, which with one electron may be a form too, and the lowest", "starting_structures": "2, of which 1 gave electrons to the conduction band", "hydrogen_is": "H on metal", "hydrogen": [{"nearest_O_Å": 2.525, "its_metals": "Zn at 1.60 Å (4 O)", "Bader_charge_e": -0.15}], "from_the_chosen_site_Å": 3.26, "film's_change": {"furthest_move": "O by 0.73 Å", "move_over_0.5_Å": "1 O", "bonds_broken": "1 In–O"}, "formation_energy_eV": {"r²SCAN": 1.86, "HSE06": 2.23, "DD-PBE0": 2.27, "HISS": 2.33}}, {"charge": "−1", "searched_as": "H⁻ on metal", "starting_structures": "45, of which 12 went to another place or bonding and 8 gave electrons to the conduction band", "hydrogen_is": "H on metal", "hydrogen": [{"nearest_O_Å": 2.555, "its_metals": "Zn at 1.58 Å (4 O)", "Bader_charge_e": -0.45}], "from_the_chosen_site_Å": 3.0, "film's_change": {"furthest_move": "O by 0.80 Å", "move_over_0.5_Å": "2 O", "bonds_broken": "1 In–O", "bonds_made": "1 Ga–O and 1 Zn–O"}, "atoms_within_3.5_Å_xyz": "H 0.00 0.00 0.00; Zn -1.25 0.97 0.00; Ga 1.33 -1.55 -0.87; O 0.30 -1.05 -2.31; O 0.73 -2.34 0.72; O 2.39 -0.08 -0.96; Zn 0.24 -1.37 2.33; O -0.62 0.32 2.68; O -0.16 2.59 0.99; Ga 0.82 1.57 2.25; O -0.92 1.49 -2.32; O -2.89 -0.23 0.45; O 1.93 0.01 2.27; In 1.16 0.90 -2.66; In 3.33 0.49 0.78", "H's_wavenumbers_cm⁻¹": [1686, 729, 593], "highest_filled_Kohn–Sham_level_with_over_8%_on_H,_where_near_or_over_the_valence_edge_eV": {"r²SCAN": -1.02, "HSE06": -1.99, "DD-PBE0": -3.07, "HISS": -2.75, "HSE06, relaxed": -2.06}, "formation_energy_eV": {"r²SCAN": 0.93, "HSE06": 0.76, "DD-PBE0": 0.27, "HISS": 0.4, "HSE06, relaxed": 0.74}, "of_which_the_images'_correction_in_r²SCAN_eV": 0.1, "to_add_for_a_free_energy_eV": {"for its H, against 0.05 bar of H₂": {"100 °C": 0.3}}}, {"charge": "−1", "searched_as": "a hydroxyl beside two trapped electrons", "starting_structures": "99, of which 42 gave electrons to the conduction band, 17 went to another place or bonding and 1 trapped their charge elsewhere in the film", "hydrogen_is": "a hydroxyl", "hydrogen": [{"nearest_O_Å": 0.969, "next_O_Å": 2.18, "between_those_O_Å": 2.69, "nearest_O's_metals": "Zn at 1.99 Å (5 O), Zn at 2.01 Å (4 O)", "Bader_charge_e": 0.57}], "trapped_electrons": {"of_the_highest_filled_level": "In with 4 O has 21% (and gains 0.67 e), Ga with 3 O has 15% (and gains 0.42 e)", "closest_of_those_metals": "In–Ga at 2.57 Å, against 3.21 in the perfect film"}, "from_the_chosen_site_Å": 2.12, "film's_change": {"furthest_move": "O by 1.05 Å", "move_over_0.5_Å": "1 O", "bonds_broken": "1 In–O"}, "atoms_within_3.5_Å_xyz": "H 0.00 0.00 0.00; O -0.80 -0.38 -0.40; O -0.34 2.07 0.62; Zn -2.20 0.46 0.74; Zn -0.47 -2.35 -0.62; O 1.43 -2.11 -0.78; O -1.34 -0.23 2.39; O 2.21 0.73 -1.61; Zn -0.14 1.45 2.43; In 0.93 2.49 -1.03; Ga -1.20 0.31 -2.65; Ga 1.89 -0.97 -2.30; Ga -0.47 -1.88 2.46; O -0.51 1.99 -2.42; O 0.19 -0.91 -3.08; O 1.38 -1.75 2.33; O 1.73 1.04 2.64; O -0.86 -3.12 1.15; Ga 2.26 -2.50 0.80", "H's_wavenumbers_cm⁻¹": [3687, 800, 718], "trapped_electrons'_Kohn–Sham_level_eV": {"r²SCAN": -0.88, "HSE06": -1.6, "DD-PBE0": -2.61, "HISS": -2.19, "HSE06, relaxed": -1.71}, "formation_energy_eV": {"r²SCAN": 0.86, "HSE06": 0.64, "DD-PBE0": 0.18, "HISS": 0.34, "HSE06, relaxed": 0.61}, "of_which_the_images'_correction_in_r²SCAN_eV": 0.11, "to_add_for_a_free_energy_eV": {"for its H, against 0.05 bar of H₂": {"100 °C": 0.44}}, "relaxed_at_+1,_in_r²SCAN_at_the_lower_cutoff": {"over_the_form_given_at_+1_eV": 1.2, "film's_furthest_atom_from_its_first_place_Å": 0.93}}], "level_(+1/−1)_from_the_conduction_edge_eV": {"r²SCAN": 0.76, "HSE06": 0.51, "DD-PBE0": 0.03, "HISS": 0.12, "HSE06, relaxed": 0.48}, "that_level_with_each_form_at_−1_eV": {"searched as H⁻ on metal": {"r²SCAN": 0.8, "HSE06": 0.57, "DD-PBE0": 0.08, "HISS": 0.15, "HSE06, relaxed": 0.55}, "searched as a hydroxyl beside two trapped electrons": {"r²SCAN": 0.76, "HSE06": 0.51, "DD-PBE0": 0.03, "HISS": 0.12, "HSE06, relaxed": 0.48}}, "stable_charge_at_the_conduction_edge,_before_any_hop": {"r²SCAN": "+1", "HSE06": "+1", "DD-PBE0": "+1", "HISS": "+1", "HSE06, relaxed": "+1"}, "those_methods_agree_on_it": true, "notes": ["At charge 0, in relaxed HSE06, the electrons lie in the conduction band, so there is no value.", "At charge 0, the program warns of gap_may_close in relaxed HSE06.", "At charge 0, relaxing in HSE06 led to another structure, with a move of 2.1 Å, so that has no value."], "note_on_the_runs": "A run of rough relaxations has up to four, with the time of all and the steps of the longest.", "run_times": ["rough r²SCAN relaxations of a search, in our DFT code, 33 runs (168 to 169 atoms): 51 to 631 s each on 8 vCPUs (AMD EPYC).", "relaxations with a learned potential, and not DFT, 2 runs (169 atoms): 8 s each on one shared H100.", "r²SCAN relaxation and single point, in our DFT code, 6 runs (168 to 169 atoms): 187 to 512 s each on 8 vCPUs (AMD EPYC, Intel Xeon).", "single points in HSE06, DD-PBE0, HISS, with the search for lower states, in our DFT code, 4 runs (168 to 169 atoms): 38 to 99 s each on one H200.", "HSE06 relaxation and single point, in our DFT code, 4 runs (168 to 169 atoms): 21 to 65 s each on one H200.", "r²SCAN force constants by finite differences, in our DFT code, 3 runs (169 atoms): 276 to 479 s each on 8 vCPUs (AMD EPYC).", "the molecule H₂ in each method, in our DFT code (2 atoms): 68 s on one H200.", "rough r²SCAN relaxations of a search, in our DFT code, 27 runs (168 to 169 atoms): 148 to 2,620 s each on 4 vCPUs (AMD EPYC, Intel Xeon).", "single points in HSE06, DD-PBE0, HISS, with the search for lower states, in our DFT code (169 atoms): 51 s on one H100.", "HSE06 relaxation and single point, in our DFT code (169 atoms): 32 s on one H100.", "single points in r²SCAN, HSE06, DD-PBE0, HISS, with the search for lower states, in our DFT code (168 atoms): 118 s on one H200.", "single points in HSE06, with the search for lower states, in our DFT code (168 atoms): 45 s on one H100."]}